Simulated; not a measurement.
{"formula": "C12H10O4", "space_group": "P-1", "property": "orbital make-up of the electronic states", "method": {"name": "r²SCAN+rVV10, with Löwdin's projections of the states", "program": "our DFT code", "known_error": "In our tests on 61 crystals, our DFT code and VASP agreed within 0.05 eV on a centre and 1 point on a share nine times in ten, but another choice of orbitals often changes a share by 10 to 60% of itself, and typically moves a centre by 0.1 eV, or by 0.3 for an early metal's d and 0.7 for a metal's p."}, "notes": ["Our DFT code projects the states on free atoms' orbitals, made orthogonal by Löwdin's method, and our own script averages over energy, so counts and shares are approximate.", "A shell's centre is the mean energy of the middle 80% of its filled states, over all its element's atoms, and its marks are the means around their 10% and 90% points. Its count includes its share of the bonds, so a formally empty shell has one too.", "What a shell has below the lowest energy that is counted, as in the 2s bands of N, O and F, is left out, so its count can be short.", "Energies are from the valence-band top, and states are counted down to −12 eV. A shell may have gaps between its marks, so its centre is a mean and needn't be a level. Weight in a distant band can pull a mark far out, and the centre too.", "The shares of the highest filled and the lowest empty state are means over any states that are degenerate with them. Those within 0.3 eV can differ, since a flatter band nearby can outweigh that state.", "The rest of the states lies in shells that aren't named, such as most elements' outer s, or in no orbital, as between the atoms.", "The remaining notes are on the crystal's structure and ground state.", "In a crystal of molecules, the gap in r²SCAN+rVV10 was typically 35 to 45% narrower than by G₀W₀ in our tests."], "structure": {"cell": {"a": 7.213, "b": 8.266, "c": 8.828, "alpha": 68.59, "beta": 74.17, "gamma": 88.64}, "sites": [["C", "2i", 0.0141, 0.2742, 0.209], ["C", "2i", 0.0556, 0.1174, 0.1835], ["C", "2i", 0.055, 0.0362, 0.6985], ["C", "2i", 0.1281, 0.7946, 0.1488], ["C", "2i", 0.1264, 0.7224, 0.652], ["C", "2i", 0.2034, 0.0391, 0.5546], ["C", "2i", 0.2097, 0.1085, 0.0445], ["C", "2i", 0.2333, 0.8771, 0.5326], ["C", "2i", 0.2421, 0.9511, 0.0301], ["C", "2i", 0.3199, 0.3687, 0.4433], ["C", "2i", 0.3243, 0.1951, 0.4269], ["C", "2i", 0.3322, 0.27, 0.9204], ["H", "2i", 0.0976, 0.3946, 0.1202], ["H", "2i", 0.1538, 0.6022, 0.6302], ["H", "2i", 0.1838, 0.4245, 0.4298], ["H", "2i", 0.2425, 0.3695, 0.8636], ["H", "2i", 0.3321, 0.3575, 0.5669], ["H", "2i", 0.3558, 0.9361, 0.9282], ["H", "2i", 0.4088, 0.3253, 0.9841], ["H", "2i", 0.4386, 0.4541, 0.3419], ["H", "2i", 0.4189, 0.9945, 0.328], ["H", "2i", 0.4388, 0.2425, 0.8207], ["O", "2i", 0.0188, 0.1897, 0.7173], ["O", "2i", 0.1424, 0.6487, 0.1475], ["O", "2i", 0.3637, 0.8683, 0.3974], ["O", "2i", 0.4394, 0.1835, 0.2977]], "relaxed_in": "r²SCAN+rVV10", "starting_structure": "a measured one from the Crystallography Open Database"}, "values": {"filled_shells": {"C 2p": {"electrons_per_atom": 2.7, "centre_eV": -5.3, "lower_mark_eV": -9.7, "upper_mark_eV": -1.5}, "H 1s": {"electrons_per_atom": 0.6, "centre_eV": -5.53, "lower_mark_eV": -9.7, "upper_mark_eV": -3.4}, "O 2p": {"electrons_per_atom": 4.5, "centre_eV": -4.45, "lower_mark_eV": -9.0, "upper_mark_eV": -1.1}}, "shares_within_0.3_eV_of_the_valence_band_top_percent": {"C 2p": 73, "O 2p": 25, "the rest": 1}, "shares_within_0.3_eV_of_the_conduction_band_bottom_percent": {"C 2p": 74, "O 2p": 21, "H 1s": 3, "the rest": 3}, "shares_of_the_highest_filled_state_percent": {"C 2p": 76, "O 2p": 22, "the rest": 1}, "shares_of_the_lowest_empty_state_percent": {"C 2p": 73, "O 2p": 21, "H 1s": 4, "the rest": 2}}, "ground_state": {"method": "r²SCAN+rVV10", "program": "our DFT code", "energy_above_hull_meV_per_atom": 200, "magnetic_order": "none"}, "notes_on_the_results": {"notes": ["The remaining notes are on the crystal's structure and ground state.", "Its volume ends 7% smaller than in the measured structure from which it began. The calculation leaves out thermal and zero-point expansion."]}, "run_times": {"this_property": ["Our DFT code, r²SCAN+rVV10 single point with density of states (52 atoms, 4×4×4 k-mesh, 448-point k-mesh for the density of states): 1.9 min on 16 vCPUs (AMD EPYC)."]}}